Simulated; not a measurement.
{"formula": "Na2CrMoO4", "space_group": "P2/m", "property": "refractive index and optical absorption", "method": {"name": "r²SCAN+U by independent particles, moved to HSE06's gap, without excitons, local fields, phonons or spin–orbit coupling", "program": "dft", "known_error": "We have no test on magnets, and in our tests on 54 other crystals with direct gaps over 1.2 eV, it missed the refractive index measured below the gap by 3% on average."}, "notes": ["In a magnet one shift for all transitions is crude, and those within an ion's own shell, which colour many such crystals, are missing. Its magnetic order, with its orbitals, has less symmetry than the given structure, and so adds to any difference between polarisations. Domains, or warmth, would average that part out.", "The onsets share the error of HSE06's gap. In our tests on 44 magnetic insulators of 3d metals, HSE06 missed the measured gap, mostly an edge of absorption, by 0.7 eV on average, and was usually too wide.", "The remaining notes are on the crystal's structure and ground state.", "The gap in r²SCAN+U may be too narrow, but a U on Mo or W can also open a gap in a crystal that is really a metal.", "r²SCAN+U can choose the wrong magnetic order, or give one to a crystal that really has none."], "caution": "Some of these results are doubtful; see the notes after them.", "structure": {"cell": {"a": 5.397, "b": 3.039, "c": 5.622, "beta": 108.11}, "sites": [["Na", "1a", 0, 0, 0], ["Na", "1e", 0.5, 0.5, 0], ["Cr", "1f", 0, 0.5, 0.5], ["Mo", "1g", 0.5, 0, 0.5], ["O", "2m", 0.2213, 0, 0.7004], ["O", "2n", 0.2457, 0.5, 0.2908]], "relaxed_in": "r²SCAN+U (U = 1 eV on Cr and 2.7 eV on Mo)", "starting_structure": "a calculated one from the Alexandria database"}, "values": {"refractive_index_at_long_wavelengths": 2.08, "electronic_permittivity": 4.31, "refractive_index_at_589_nm": 2.15, "refractive_index_at_589_nm_by_polarisation": {"perpendicular to the ab plane": 1.99, "along a": 2.22, "along b": 2.24}, "birefringence_at_long_wavelengths": 0.201, "birefringence_at_589_nm": 0.245, "abbe_number": 17, "onset_of_direct_absorption_at_1_per_μm_eV": 3.22, "onset_above_band_gap_eV": 0.22, "onset_of_direct_absorption_at_10_per_μm_eV": 3.54, "direct_absorption_at_589_nm_per_μm": 0, "efficiency_of_an_ideal_solar_cell_0.5_μm_thick_by_direct_absorption_percent": 2.9}, "ground_state": {"method": "r²SCAN+U", "program": "dft", "energy_above_hull_meV_per_atom": 13, "magnetic_order": "antiferromagnetic"}, "notes_on_the_results": {"notes": ["Every transition is moved up by 0.19 eV, which makes the least direct gap 3.07 eV, as in HSE06. The band gap in HSE06 is 3.00 eV, and without phonons nothing is absorbed between the two.", "The transition across r²SCAN+U's least direct gap is forbidden or nearly so: its Kane energy 2|p|²/m is under 0.01 eV. No transition at that point up to 3.0 eV higher has a mean Kane energy of 1 eV.", "Some polarisation reaches 1 per μm at 3.17 eV, and at 3.29 eV all of them do, a spread of 0.11 eV. The first polarisation lies at 33° from c and the last at 52° from a, 89° apart.", "Up to 10 eV, the mean ε₂, smoothed by 0.1 eV, has peaks of 1.2 at 3.6 eV, 1.9 at 4.4 eV and 5.9 at 7.8 eV.", "Sunlight (AM1.5G) offers 1.8 mA/cm² above the band gap of 3.00 eV, of which a film 500 nm thick on a mirror, with no reflection at its front, absorbs 1.2 by direct transitions. With only the radiative loss of a perfect absorber with that gap, a film's efficiency would be 2.9%.", "HSE06 can hold up moments and open a false gap in a compound of a 4d or 5d metal that is really a metal, as many ruthenates and molybdates are.", "The remaining notes are on the crystal's structure and ground state.", "In its magnetic order, a distortion shifts atoms by up to 0.03 Å, which is averaged out in the structure that is given.", "A U works against bonds between atoms of Mo or W, and favours moments in their place. In this crystal, atoms of Mo or W have moments, and their polyhedra share edges or faces. Not all such neighbours really bond. But if these do, their moments, their couplings and the gap may be false, and a form with shorter bonds may be more stable. An oxide may also seem much more stable than it is: of 36 with such moments, the U lowered the energy above the hull in 28, and by over 100 meV per atom in 11."]}, "run_times": {"this_property": ["HSE06 single point with band energies (16 atoms, 48 k-points, bands at 8 k-points, spin-polarised): 39 s on 16 vCPUs (AMD EPYC).", "PBEsol+U single point (16 atoms, 24 k-points, spin-polarised): 15 s on 4 vCPUs (Intel Xeon).", "HSE06 single point (16 atoms, 48 k-points, spin-polarised): 80 s on 16 vCPUs (Intel Xeon).", "r²SCAN+U single point with independent-particle optics (16 atoms, 240 k-points, 120-point k-mesh for the optics, 132 bands, k·p interpolation between the k-points, spin-polarised): 76 s on 16 vCPUs (Intel Xeon).", "r²SCAN+U single point with independent-particle optics (16 atoms, 240 k-points, 1 k-point for the optics, 44 empty bands, spin-polarised): 65 s on 16 vCPUs (Intel Xeon).", "Together these used 70 vCPU-minutes."]}}